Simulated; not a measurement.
{"material": "LaPt₅ on GaN(000-1)", "family": "contacts to nitride semiconductors", "design": {"semiconductor": "GaN", "face": "(000-1)", "contact": "LaPt5"}, "name": "LaPt₅ on GaN(000-1)", "semiconductor": "GaN", "semiconductor_face": "(000-1)", "contact": "LaPt5", "contact_structure": "relaxed from COD 1523073", "contact_space_group": "P6/mmm", "spin": "none, so any magnetic order is left out", "terminating_element": null, "segregated_element": null, "method": "Periodic cells of alternating semiconductor and contact, each with two interfaces and its own orientation of the contact, which takes the strain. The learned potential PET-MAD chose each cell's endings and arrangement. Our DFT code then relaxed all but the semiconductor's middle in r²SCAN (PAW, 480 eV). A barrier joins r²SCAN's Fermi level to the bulk's HSE06 band edges through the electrostatic potential in that middle, with spin–orbit coupling in the valence edge. It is the named face's, and the interface energy is the mean of that face's and the opposite one's. The interface energy is against the bulk semiconductor and the strained contact, whose strain energy is the learned potential's, at the chemical potentials given, which are in the middle of any range that is left free, and against the pure element for any added atoms. That with no reservoir has each cell at the potentials that favour it least, of those that the two crystals allow. A relaxation has settled once its forces are under 0.12 eV/Å and the next step promises under 0.03 eV, or once they are under 0.35 eV/Å and two steps have gained under 0.03 eV.", "check_against_measurements": {"summary": "This method failed its comparison with measurements on such contacts. Against published electron barriers of 13 contacts on GaN and AlN, it was 1.16 eV off (root mean square), though studies of n-type and p-type layers differ by more than that among themselves. Within one study, the difference between two contacts was 1.00 eV off, which is worse than the 0.42 eV of predicting none. AlGaN₂, BN, most compounds and interface energies are unchecked. That comparison came before the search was made to favour stoichiometric faces, and a rerun of most of its cases was still worse than predicting none. The calculated gaps of GaN and AlN are 3.15 and 5.61 eV, against a measured 3.43 (Liu et al., MRS Proceedings) and 6.02 (Physical Review B 82, 075208, 2010). So these values are this method's, and aren't known to be a real contact's.", "properties": {}}, "notes": ["with one cell, the barrier is that of the arrangement found, and another search could give a different one", "on this polar face the barrier is rough, as the potential's slope in the semiconductor's middle is followed in a straight line to the face", "every interface is clean and at 0 K; the search lets the outer 3 to 4 Å of each crystal mix, which for a reactive metal can take up most or all of the contact, as that may be only 11 Å thick", "the search is short and can miss the lowest arrangement, and the barriers have no image lowering or band bending", "the k-mesh is shifted to leave out the zone's centre, so states at a band's very edge aren't sampled; a negative barrier means that the Fermi level lies in the band, and its size is rough", "VASP supplied the band edges' small steps from the k-mesh to the true extrema, and the spin–orbit shift", "in choosing the cells, any more or less N than a stoichiometric face has was priced at whichever end of the semiconductor's range of chemical potentials favours it least", "the search could add or remove outer atoms, so the element that meets the contact needn't be the one that usually ends this face"], "electron_barrier_eV": 2.15, "hole_barrier_eV": 1.0, "hse06_band_gap_eV": 3.15, "interface_energy_J_per_m2": 1.3, "interface_energy_with_no_reservoir_J_per_m2": 2.21, "values_are": "means over the cells", "cells_without_a_result": 0, "barrier_standard_error_eV": 0.27, "barrier_standard_error_is": "from the 0.27 eV by which such a contact's cells usually scatter", "chemical_potentials_against_the_elements_eV": {"Ga": -0.65, "N": -0.65, "La": -2.51, "Pt": -0.5}, "cells": [{"contact_face": "(0001)", "contact_strains_percent": [1.8, 1.8], "area_angstrom2": 26.4, "formula": "Ga27La5N27Pt19", "electron_barrier_eV": 2.15, "hole_barrier_eV": 1.0, "interface_energy_J_per_m2": 1.3, "rough_electron_barrier_at_the_opposite_face_eV": -0.02, "k_mesh": [6, 6, 1], "largest_force_eV_per_angstrom": 0.142, "relaxation_settled": true, "thickest_mixed_layer_angstrom": 0.0, "contact_atoms": 24, "contact_atoms_over_3.6_angstrom_from_the_semiconductors": 18, "structure_from_the_learned_potential": {"lattice_angstrom": [[4.783, 2.761, 0.0], [-4.783, 2.761, 0.0], [-0.043, -0.037, 41.464]], "species": ["La", "Pt", "Pt", "Pt", "Pt", "La", "Ga", "Ga", "N", "N", "N", "Ga", "Ga", "Ga", "Ga", "N", "N", "N", "Ga", "Ga", "Ga", "N", "N", "N", "Ga", "Ga", "Ga", "N", "N", "N", "Ga", "Ga", "Ga", "N", "N", "N", "Ga", "Ga", "Ga", "N", "N", "N", "Ga", "Ga", "Ga", "N", "N", "N", "Ga", "Ga", "Ga", "N", "N", "N", "Ga", "Ga", "Ga", "N", "N", "N", "Pt", "Pt", "La", "Pt", "Pt", "Pt", "La", "Pt", "Pt", "Pt", "Pt", "Pt", "La", "Pt", "Pt", "Pt", "Pt", "Pt"], "cartesian_positions_angstrom": [[1.544, 0.997, -16.007], [3.199, 3.68, -15.56], [0.065, 3.74, -15.563], [1.723, 3.126, -13.372], [-0.246, -0.252, -13.372], [-1.24, 2.59, -13.037], [0.009, -0.026, -10.931], [1.625, 2.766, -10.932], [0.041, 3.689, -10.064], [3.2, 3.637, -10.056], [1.556, 0.94, -10.085], [-1.6, 2.759, -10.032], [0.074, 3.716, -8.084], [3.194, 3.598, -8.08], [1.522, 0.96, -8.091], [-1.596, 2.76, -7.58], [4.788, 2.755, -7.431], [1.598, 2.756, -7.43], [-1.595, 2.762, -5.537], [0.002, -0.0, -5.476], [1.595, 2.76, -5.476], [-3.18, 3.677, -4.887], [3.189, 3.691, -4.89], [-0.009, 3.676, -4.889], [-3.188, 3.682, -2.917], [3.188, 3.682, -2.917], [0.0, 3.682, -2.917], [-1.594, 2.761, -2.277], [0.0, 0.0, -2.277], [1.594, 2.761, -2.277], [-1.594, 2.761, -0.32], [0.0, 0.0, -0.32], [1.594, 2.761, -0.32], [-3.188, 3.682, 0.32], [3.188, 3.682, 0.32], [0.0, 3.682, 0.32], [-3.188, 3.682, 2.277], [3.188, 3.682, 2.277], [0.0, 3.682, 2.277], [-1.594, 2.761, 2.917], [0.0, 0.0, 2.917], [1.594, 2.761, 2.917], [-1.595, 2.764, 4.874], [0.003, 0.004, 4.874], [1.594, 2.762, 4.874], [-3.188, 3.684, 5.511], [3.188, 3.683, 5.502], [-0.0, 3.684, 5.502], [-1.594, 0.924, 7.46], [0.0, 3.686, 7.46], [-3.188, 3.685, 7.476], [-1.588, 2.761, 8.092], [-0.007, 5.522, 8.092], [1.594, 2.772, 8.093], [-1.607, 2.774, 10.057], [0.014, 0.012, 10.058], [1.596, 2.75, 10.058], [1.594, 0.925, 10.654], [0.0, 3.686, 10.668], [-1.594, 0.925, 10.668], [0.003, 3.678, 12.719], [3.19, 3.688, 12.719], [-3.185, 3.681, 13.038], [-0.792, 2.296, 14.926], [-0.79, 5.056, 14.922], [1.6, 3.669, 14.923], [-3.189, 3.679, 17.158], [0.006, 3.679, 17.098], [-1.592, 0.914, 17.098], [-0.798, 5.051, 19.28], [-0.789, 2.291, 19.276], [1.598, 3.671, 19.282], [-3.192, 3.679, 21.35], [-0.003, 3.665, 21.46], [-1.582, 0.925, 21.461], [-0.806, 5.042, 23.634], [-0.798, 2.292, 23.669], [1.599, 3.679, 23.629]]}, "structure_relaxed_in_r2scan": {"lattice_angstrom": [[4.783, 2.761, 0.0], [-4.783, 2.761, 0.0], [-0.136, -0.015, 41.459]], "species": ["La", "Pt", "Pt", "Pt", "Pt", "La", "Ga", "Ga", "N", "N", "N", "Ga", "Ga", "Ga", "Ga", "N", "N", "N", "Ga", "Ga", "Ga", "N", "N", "N", "Ga", "Ga", "Ga", "N", "N", "N", "Ga", "Ga", "Ga", "N", "N", "N", "Ga", "Ga", "Ga", "N", "N", "N", "Ga", "Ga", "Ga", "N", "N", "N", "Ga", "Ga", "Ga", "N", "N", "N", "Ga", "Ga", "Ga", "N", "N", "N", "Pt", "Pt", "La", "Pt", "Pt", "Pt", "La", "Pt", "Pt", "Pt", "Pt", "Pt", "La", "Pt", "Pt", "Pt", "Pt", "Pt"], "cartesian_positions_angstrom": [[1.602, 1.003, -16.09], [3.224, 3.601, -15.572], [0.196, 3.814, -15.57], [1.764, 2.962, -13.397], [-0.088, -0.122, -13.389], [-1.232, 2.643, -13.226], [0.018, 0.002, -10.936], [1.611, 2.753, -10.944], [0.032, 3.694, -10.076], [3.196, 3.644, -10.062], [1.556, 0.947, -10.057], [-1.606, 2.763, -10.135], [0.054, 3.714, -8.104], [3.187, 3.62, -8.098], [1.537, 0.955, -8.094], [-1.594, 2.763, -7.532], [4.781, 2.761, -7.436], [1.592, 2.764, -7.435], [-1.594, 2.762, -5.533], [-0.001, 0.0, -5.486], [1.593, 2.763, -5.485], [-3.182, 3.678, -4.883], [3.188, 3.69, -4.882], [-0.008, 3.679, -4.881], [-3.188, 3.682, -2.917], [3.188, 3.682, -2.917], [0.0, 3.682, -2.917], [-1.594, 2.761, -2.277], [0.0, 0.0, -2.277], [1.594, 2.761, -2.277], [-1.594, 2.761, -0.32], [0.0, 0.0, -0.32], [1.594, 2.761, -0.32], [-3.188, 3.682, 0.32], [3.188, 3.682, 0.32], [0.0, 3.682, 0.32], [-3.188, 3.682, 2.277], [3.188, 3.682, 2.277], [0.0, 3.682, 2.277], [-1.594, 2.761, 2.917], [0.0, 0.0, 2.917], [1.594, 2.761, 2.917], [-1.594, 2.762, 4.88], [0.0, -0.001, 4.88], [1.596, 2.76, 4.88], [-3.189, 3.681, 5.501], [3.189, 3.683, 5.5], [0.001, 3.68, 5.5], [-1.593, 0.92, 7.464], [0.001, 3.681, 7.464], [-3.188, 3.681, 7.47], [-1.592, 2.76, 8.089], [-0.001, 5.52, 8.09], [1.595, 2.763, 8.089], [-1.6, 2.766, 10.061], [0.009, 0.004, 10.061], [1.596, 2.752, 10.06], [1.596, 0.92, 10.668], [0.001, 3.681, 10.666], [-1.593, 0.92, 10.666], [0.015, 3.684, 12.724], [3.177, 3.684, 12.725], [-3.186, 3.684, 13.033], [-0.79, 2.299, 14.928], [-0.798, 5.06, 14.922], [1.599, 3.686, 14.926], [-3.184, 3.683, 17.102], [0.006, 3.683, 17.102], [-1.587, 0.92, 17.103], [-0.799, 5.062, 19.268], [-0.787, 2.297, 19.261], [1.594, 3.684, 19.274], [-3.194, 3.687, 21.309], [-0.019, 3.663, 21.449], [-1.573, 0.941, 21.448], [-0.807, 5.067, 23.619], [-0.833, 2.321, 23.689], [1.586, 3.683, 23.598]]}}], "notes_on_the_results": {"notes": ["the search could add or remove atoms at the chemical potentials given, as if from a reservoir, and the interface energy includes what that gained; had the two crystals been their only source, with pure elements left over, the same cells would give 2.21 J/m², or less if those elements reacted in turn"]}, "run_times": ["structure search with the learned potential PET-MAD (78 atoms): 574 s on 16 vCPUs (AMD EPYC).", "r²SCAN relaxation in our DFT code (78 atoms): 275 s on 16 vCPUs (Intel Xeon).", "r²SCAN single point in our DFT code (78 atoms): 424 s on 16 vCPUs (AMD EPYC)."]}